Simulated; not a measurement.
{"formula": "CsRb2PuCl5", "space_group": "Immm", "property": "relaxed structure and formation energy", "method": {"name": "r²SCAN+U (U = 1 eV on Pu)", "program": "dft", "known_error": "On 18 oxides and halides of Np and Pu in our tests, each left out of the fit of its elements' energies, it missed measured formation enthalpies by 0.04 eV per atom on average, but, partly against estimated enthalpies, it put some halides 0.05 to 0.27 too low."}, "notes": ["A learned potential took the relaxation's first steps, and DFT finished it. No distortion of lower symmetry was looked for, except any that an order of spins or orbitals brings, so the crystal may be unstable against one.", "The values with spin–orbit coupling rest on a further run, with no atom moved and the spins started along c. All the others leave it out.", "The hull is built from a list of measured and predicted phases of these elements, in the same method. Most of those were relaxed by a learned potential and then loosely by DFT, which in a few left the potential's cell as it was.", "The energies of the metals with a U, and of O₂, F₂ and Cl₂, each have a shift that is fitted to measured formation enthalpies.", "The density takes Pu's mass number as 244.", "A label such as Cl1 counts that element's sites, in the structure's order.", "The formation energy is relative to bcc Cs, bcc Rb, Pu's fitted energy and Cl₂'s fitted energy.", "Our list of phases has no other structure of this formula, so none was compared.", "In our tests, r²SCAN+U put plutonium's dihalides, Pu₂Cl₅ and Pu₂Br₅ 40 to 110 meV per atom below mixtures of the metal and the trihalide. That is doubtful, since a study of the phase diagram of Pu and PuCl₃ found no lower chloride (Los Alamos report LADC-5728).", "The moments on plutonium are the spins alone, without the orbital moment, which opposes the spin and is usually as large or larger. The real moments on plutonium, and their order, may be quite different, and in many such metals they vanish. With five 5f electrons plutonium's real moment is about 1 μB at most, and with six it is zero, so a larger spin here doesn't mean a larger real moment.", "Plutonium has no stable isotope, so this crystal is radioactive.", "The formation energy isn't corrected for spin–orbit coupling.", "In our tests on NpO₂ and PuO₂, the gap in r²SCAN+U was 0.9 to 1.4 eV too narrow (against the measured gaps in McCleskey et al., J. Appl. Phys. 113, 013515, 2013).", "r²SCAN+U can choose the wrong magnetic order, or give one to a crystal that really has none."], "caution": "Some of these results are doubtful; see the notes after them.", "values": {"formation_energy_eV_per_atom": -2.224, "energy_above_hull_meV_per_atom": 34, "band_gap_eV": 0.06, "gap_is_direct": true, "least_direct_gap_eV": 0.06, "density_g_per_cm3": 3.54, "volume_Å3_per_atom": 37.79, "magnetic_order": "ferromagnetic", "kind_of_order_is_decided_in_this_method": false, "net_moment_μB_per_formula_unit": 6.0, "band_gap_with_spin_orbit_eV": 0.0, "dimensions_of_bonding": 3, "is_polar": false, "nearest_neighbours_Å": {"Pu–Cl": 2.75, "Rb–Cl": 3.23, "Cs–Cl": 3.89}, "neighbours": {"Cs": "10 Cl (2 at 3.89 and 8 at 3.98 Å)", "Rb": "7 Cl (2 at 3.23, 1 at 3.28 and 4 at 3.56 Å)", "Pu": "6 Cl (2 at 2.75 and 4 at 2.85 Å) [PuCl₆ octahedron, angles 85 to 95°]", "Cl1": "2 Pu at 2.75 Å (180° apart), 2 Rb at 3.28 Å and 2 Cs at 3.89 Å", "Cl2": "1 Pu at 2.85 Å, 3 Rb (1 at 3.23 and 2 at 3.56 Å) and 2 Cs at 3.98 Å"}, "lowest_mixture_of_other_formulas": [{"formula": "Cs3PuCl6", "space_group": "C2/c", "share_of_atoms": 0.37, "formation_energy_eV_per_atom": -2.399, "structure_is_by_analogy": true}, {"formula": "RbCl", "space_group": "Fm-3m", "share_of_atoms": 0.296, "formation_energy_eV_per_atom": -2.213, "structure_is_from": "the Materials Project"}, {"formula": "Rb2PuCl5", "space_group": "Pnma", "share_of_atoms": 0.296, "formation_energy_eV_per_atom": -2.41, "structure_is_from": "the Materials Project"}, {"formula": "Pu", "share_of_atoms": 0.037}], "energy_above_that_mixture_meV_per_atom": 34}, "structure": {"cell": {"a": 5.502, "b": 7.773, "c": 15.904}, "sites": [["Cs", "2a", 0, 0, 0], ["Rb", "4j", 0.5, 0, 0.2939], ["Pu", "2c", 0.5, 0.5, 0], ["Cl", "2d", 0.5, 0, 0.5], ["Cl", "8l", 0, 0.2482, 0.3677]], "relaxed_in": "r²SCAN+U (U = 1 eV on Pu)", "before_relaxation": {"source": "a calculated one from the Alexandria database", "space_group": "Immm", "cell": {"a": 5.469, "b": 7.905, "c": 16.013}, "sites": [["Cs", "2a", 0, 0, 0], ["Rb", "4j", 0.5, 0, 0.2915], ["Pu", "2c", 0.5, 0.5, 0], ["Cl", "2d", 0.5, 0, 0.5], ["Cl", "8l", 0, 0.2451, 0.3698]]}}, "notes_on_the_results": {"notes": ["Through its 6 Cl, Pu shares corners with 2 Pu (Pu–Cl–Pu 180°). That count leaves out Cs and Rb.", "The lowest calculated mixture of competing phases rests on the fitted energy of Pu, with which that metal's compounds can be off by 1 eV for each of its atoms. Alloys and other metal-rich compounds of Pu are left out in r²SCAN+U, and one of them might lower the mixture.", "The magnetic order is undecided, since the lowest states are too close to rank with confidence.", "Occupations of the f shells' natural orbitals, out of 1 for each spin, with U = 1 eV on Pu: Pu, majority 1.00, 0.99 × 3, 0.98, 0.96, 0.03 and minority 0.02 × 3, 0.01 × 3, 0.00. These 5f orbitals are found without spin–orbit coupling, which would mix them, so the real states are combinations of them.", "The electrons with a U may settle in several states, and this is the lowest that a search found in this cell.", "The band gap is direct, at Γ. Both edges of the gap belong to the majority spin. The valence bands are as high at the zone-boundary point k = (0, 0.5, 0.5), to within 0.01 eV. Here k is in the reciprocal axes of the conventional cell.", "With spin–orbit coupling it has no gap, as the valence and conduction bands, of both spins together, touch."]}, "run_times": {"relaxation_and_ground_state": ["The learned potential PET-OMat, first guess at the structure, which DFT may not use (9 atoms): 11 s on 4 vCPUs (AMD EPYC).", "r²SCAN+U single point, 6 runs (9 atoms, spin-polarised): from 21 s (96 k-points, light settings) to 65 s (128 k-points, light settings) on 4 vCPUs, summing to 3.5 min.", "r²SCAN+U single point, 6 runs (spin-polarised, light settings): from 12 s (18 atoms, 64 k-points) to 94 s (36 atoms, 48 k-points) on 16 vCPUs, summing to 3.6 min.", "r²SCAN+U search for the lowest filling of the orbitals, 2 runs (9 atoms, 9 k-points, spin-polarised, light settings): 18 to 22 s each on 4 vCPUs (Intel Xeon).", "r²SCAN+U relaxation, 4 runs (spin-polarised): from 91 s (9 atoms, 320 k-points, 2 steps) to 3.1 min (18 atoms, 240 k-points, 2 steps) on 16 vCPUs (Intel Xeon), summing to 9.7 min.", "r²SCAN+U single point with band energies, 2 runs (9 atoms, 480 k-points, spin-polarised): 70 s (bands at 19 k-points) and 72 s (bands at 136 k-points) on 16 vCPUs (Intel Xeon).", "r²SCAN+U single point with band energies (9 atoms, 96 k-points, bands at 13 k-points, spin-polarised): 96 s on 4 vCPUs (Intel Xeon).", "r²SCAN+U+SOC single point with band energies (9 atoms, 96 k-points, bands at 13 k-points): 2.0 min on 16 vCPUs (Intel Xeon).", "Together these used 5.1 vCPU-hours."]}}